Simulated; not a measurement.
{"formula": "Na2UTiSe4", "space_group": "P2/m", "property": "effective masses", "method": {"name": "r²SCAN without spin–orbit coupling or phonons, as the bare bands' conductivity masses, averaged over each edge's carriers at 300 K", "program": "The DFT code and BoltzTraP2 26.3.1", "known_error": "We have no test on magnets or on bands as narrow as its holes', whose masses depend strongly on the functional, and whose real carriers often hop as small polarons."}, "notes": ["A carrier's mass is the harmonic mean over directions.", "The distance to the next band is the least at one k-point, among the states within 0.1 eV of the edge.", "A density-of-states mass is that of one band with both spins which would hold as many carriers.", "The moments are held in their order, which a real crystal may have lost at 300 K. Another order, even of nearly the same energy, can halve or double a heavy mass.", "Values are capped at 50 mₑ. A heavier mass is only rough, and the interpolation's noise can make it far too light.", "In reality an actinide's 5f bands are much changed by spin–orbit coupling and by correlation, which are left out, so the figures for any edge that is made of them are only a rough guide.", "Coordinates of k are in the reciprocal axes of the conventional cell.", "The remaining notes are on the crystal's structure and ground state.", "A partly filled 5f shell has several states in r²SCAN, and a calculation can end in one that is up to 0.1 eV per atom above the lowest, with another gap and another ranking of the magnetic orders.", "The ground state's moments on uranium are the spins alone, without the orbital moments that spin–orbit coupling brings. The real moments on uranium, and their order, may be quite different, or they may vanish.", "r²SCAN puts the filled 5f levels of uranium too high and the empty ones too low, so the real gap may be much wider than r²SCAN's.", "r²SCAN can choose the wrong magnetic order, or give one to a crystal that really has none."], "caution": "Some of these results are doubtful; see the notes after them.", "values": {"electron_mass_mₑ": 1.7, "electron_masses_by_direction_mₑ": {"at 2° from a": 1.2, "along b": 1.3, "at 2° from the normal to the ab plane": 5.6}, "electron_density_of_states_mass_mₑ": 2.5, "effective_density_of_conduction_states_at_300_K_per_cm3": 1e+20, "conduction_bottom_at": "near k = (0.33, 0, −0.42)", "distance_to_the_next_conduction_band_of_its_spin_eV": 0.17, "distance_to_the_conduction_bottom_of_the_other_spin_eV": 0.55, "hole_mass_mₑ": 3.1, "hole_masses_by_direction_mₑ": {"along b": 1.3, "along a": 4.6, "normal to the ab plane": "over 50"}, "hole_density_of_states_mass_mₑ": 7.7, "effective_density_of_valence_states_at_300_K_per_cm3": 5.3e+20, "valence_top_at": "zone-boundary point k = (0.5, 0, −0.5)", "distance_to_the_next_valence_band_of_its_spin_eV": 0.0, "distance_to_the_valence_top_of_the_other_spin_eV": 1.55}, "structure": {"cell": {"a": 6.875, "b": 4.032, "c": 7.348, "beta": 108.24}, "sites": [["Na", "1a", 0, 0, 0], ["Na", "1e", 0.5, 0.5, 0], ["U", "1f", 0, 0.5, 0.5], ["Ti", "1g", 0.5, 0, 0.5], ["Se", "2m", 0.2586, 0, 0.7353], ["Se", "2n", 0.2763, 0.5, 0.2836]], "relaxed_in": "r²SCAN", "starting_structure": "a calculated one from the Alexandria database"}, "ground_state": {"method": "r²SCAN", "program": "dft", "energy_above_hull_meV_per_atom": 10, "magnetic_order": "ferromagnetic", "kind_of_order_is_decided_in_this_method": false}, "notes_on_the_results": {"notes": ["The valence band comes within 0.02 eV of its top at a point near k = (0.33, 0, −0.42) too.", "Holes, whose edge lies at the zone-boundary point k = (0.5, 0, −0.5): 1.34 mₑ along b, 4.58 along a and 95 normal to the ab plane, with a harmonic mean of 3.08. Their band comes within 0.02 eV of that edge at a point near k = (0.33, 0, −0.42), where the gap counts as direct. Their density-of-states mass, that of one band with both spins which would hold as many carriers as all their valleys do, is 7.66 mₑ. At the edge's own wavevector, the next band of its spin lies 0.02 eV lower. Among the states within 0.1 eV of the edge, that vertical distance falls to zero. The other spin's edge lies about 1.55 eV lower.", "The gap of these bands, 0.22 eV, is well under HSE06's, 1.12, so their edges may be other states than the real ones, or have other shapes.", "The real crystal may be a metal, without these band edges.", "The remaining notes are on the crystal's structure and ground state.", "The magnetic order is undecided, since the lowest states are too close to rank with confidence."]}, "run_times": {"this_property": ["r²SCAN single point with band energies, 6 runs (8 atoms, 288 k-points, spin-polarised): from 54 s (bands at 84 k-points) to 93 s (bands at 320 k-points) on 16 vCPUs (Intel Xeon), summing to 7.4 min.", "BoltzTraP2, band interpolation and Boltzmann transport (8 atoms, 6 bands, 593 irreducible k-points): 7 s on 4 vCPUs (AMD EPYC).", "Together these used 2.0 vCPU-hours."]}}